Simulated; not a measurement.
{"material": "amorphous SiO₂/largely crystalline HfO₂ with an oxide layer of W", "family": "dipole layers between amorphous silica and largely crystalline hafnia", "design": {"dopant": "W", "codopant": null, "share": 50}, "added_cations_1e14_per_cm2": {"W": 7.26}, "method": "Learned potentials made this structure. NEP89 quenched the two films, and PET-MAD relaxed them, and then, with every mass set to 25 u, melted the middle of the stack at 5000 K, held it at 3200 K for 4.5 ps, cooled it to 1400 K in 9 ps and then to 100 K, and relaxed it. r²SCAN at 500 eV (PAW, Γ point, dipole correction) then relaxed it for up to 12 steps, towards 0.12 eV/Å. Atoms tagged 0 stayed where the potentials put them, and those tagged 2 moved as one body. The undoped stacks' and crystalline oxides' values were calculated beforehand in the DFT code, with the same PAW files. A threshold shift is the vacuum step of a blank, which is the same stack with a layer of HfO₂, less this stack's.", "check_against_measurements": "This method missed its check: for six elements, differences between mean shifts were 0.32 V off, where 0.25 was allowed and predicting no change gives 0.44. That supports a large change's direction, and not its size. The other quantities are unchecked. No measured shift was compared for W.", "limits": "There is no silicon channel, gate metal or fixed charge, and the layer was put at the interface by hand. The potentials have no explicit long-range electrostatics. PET-MAD's energies favour large dipoles more than r²SCAN's do, so it probably exaggerates differences between layers. The slab's free faces can set its gap. The melt's height is fixed by an assumed volume for each oxide, which the added thickness mostly repeats.", "note": "This is one small glass. Its step scatters from glass to glass by 0.6 to 1.2 V, depending on the layer, so only the mean of many is a prediction. A state's shares are as the DFT code divides it among the atoms, and another division would give other shares.", "zero_of_the_shifts": "The blank only adds HfO₂ to HfO₂, which should shift nothing, yet its vacuum step lies 0.26 ± 0.05 V from that of the stack with no layer, for an unknown cause. So the zero of these shifts is unsure by about that much, and those from the blank were mostly more negative than the measured ones. This layer's mean shift is negative from the blank and positive from the stack with no layer, so the calculation doesn't show which way it moves a threshold.", "threshold_shift_of_all_cells_V": {"mean": -0.239, "standard_error": 0.08, "cells": 127, "mean_from_the_stack_with_no_layer": 0.022}, "r2SCAN": {"vacuum_step_hafnia_less_silica_eV": -0.915, "slab_gap_eV": 2.573, "highest_filled_state_shares": {"Si": 0.0, "O": 0.96, "Hf": 0.04, "W": 0.0}, "lowest_empty_state_shares": {"Si": 0.0, "O": 0.38, "Hf": 0.03, "W": 0.59}, "threshold_shift_V": -0.611, "largest_force_left_eV_per_angstrom": 0.222, "dopants": {"W": {"effective_coordination_number": 4.8, "oxygen_bond_angstrom": 1.859, "share_of_its_oxygens_on_Si": 0.06, "share_of_its_oxygens_on_Hf": 0.55}}, "Si_O_Si_bridges": 47, "oxygens_on_one_Si": 2, "O_O_bonds": 0}, "structure_from_the_learned_potentials": {"cell_angstrom": [10.5, 10.5, 31.0], "elements": "Si Si O O Si O Si O Si Si O O O O O O Si O O Si O O Si O O O O O Si O O O O Si O O Si Si O O Si O Si Si O O Si Si O O O O O O Si O O O O O O O Si O O Si O Si Si O O Si O O O Hf Hf O Hf Hf O Hf Hf O O O O O O Hf O O O O O O O O O Hf Hf O O O Hf Hf O O O Hf O O O O Hf O Hf O O Hf Hf O Hf Hf Hf Hf O O O O O Hf O Hf O O O O O Hf O O O Hf W O O W W O O O O O W O O O O O O W W W O O O O W O O O O O O O", "tags": "10101111000111100010000110110000000110011110001110101001110001100001000111221222111212212211122122212112111212222121112212112121112222112121112211111111111111111111111111111111", "positions_angstrom": [[1.089, 4.157, 11.935], [3.743, 7.962, 6.292], [9.848, 7.821, 12.803], [6.683, 7.696, 8.187], [9.419, 6.417, 12.064], [1.263, 7.823, 9.623], [6.535, 9.636, 12.102], [2.719, 5.625, 9.346], [7.82, 4.75, 7.345], [2.595, 2.684, 7.621], [5.491, 1.182, 6.458], [0.164, 10.408, 12.89], [5.194, 5.509, 12.65], [7.225, 2.824, 14.794], [6.185, 9.823, 10.501], [7.615, 5.301, 8.863], [2.109, 6.927, 8.601], [10.08, 1.79, 8.458], [6.169, 6.74, 10.582], [6.416, 6.373, 9.071], [4.412, 10.348, 8.42], [3.906, 3.559, 7.941], [4.159, 0.345, 6.884], [8.11, 9.82, 12.439], [6.111, 8.145, 12.661], [9.396, 4.462, 7.182], [4.523, 2.868, 12.721], [4.321, 1.082, 10.792], [6.806, 7.455, 6.575], [1.114, 6.364, 7.469], [6.284, 1.548, 8.955], [2.072, 2.208, 9.058], [2.573, 7.153, 5.44], [4.028, 4.717, 9.061], [5.128, 5.672, 8.409], [0.621, 3.794, 10.396], [10.145, 8.004, 9.679], [6.64, 1.864, 7.389], [7.368, 5.939, 6.32], [2.616, 4.701, 12.162], [0.056, 1.498, 12.525], [10.476, 5.238, 12.462], [9.64, 9.327, 12.216], [9.496, 8.738, 6.647], [3.752, 9.564, 5.992], [1.523, 3.654, 6.948], [4.485, 1.274, 12.403], [0.551, 2.309, 9.67], [4.543, 4.143, 10.472], [0.493, 5.216, 5.252], [7.867, 6.086, 12.485], [6.892, 3.44, 7.112], [8.472, 9.323, 21.861], [9.544, 8.254, 8.208], [1.056, 6.641, 5.877], [9.501, 6.719, 10.455], [9.868, 9.283, 10.611], [10.482, 1.417, 10.904], [3.296, 7.754, 7.856], [2.926, 1.389, 6.731], [8.011, 1.134, 6.992], [5.787, 0.386, 12.84], [4.211, 4.325, 12.05], [10.473, 7.84, 5.695], [5.292, 7.533, 5.959], [9.605, 1.288, 6.964], [10.063, 10.273, 6.582], [5.31, 0.431, 9.66], [0.107, 3.94, 6.244], [7.954, 8.522, 6.105], [10.096, 2.412, 5.855], [6.336, 6.592, 12.17], [5.735, 2.342, 22.126], [1.804, 9.4, 15.342], [1.892, 4.096, 23.931], [8.612, 0.595, 25.313], [6.973, 2.287, 20.482], [4.61, 7.6, 23.738], [3.365, 0.597, 25.322], [6.026, 2.346, 24.212], [5.859, 7.622, 20.176], [1.81, 9.401, 20.416], [1.848, 2.131, 20.211], [9.862, 4.099, 23.727], [0.485, 2.432, 21.945], [9.861, 0.598, 23.731], [4.661, 2.35, 25.689], [5.761, 9.282, 22.114], [4.611, 0.6, 23.735], [0.778, 5.847, 24.213], [0.512, 0.552, 20.234], [5.782, 5.774, 18.185], [8.587, 3.584, 19.777], [9.86, 7.598, 23.728], [1.891, 7.599, 23.933], [3.246, 9.362, 21.931], [9.909, 2.349, 25.687], [7.469, 9.348, 25.737], [7.468, 5.843, 25.742], [6.99, 9.31, 20.461], [6.026, 9.347, 24.215], [2.13, 4.158, 20.672], [1.457, 9.497, 18.253], [2.218, 2.347, 25.748], [9.598, 7.579, 21.623], [9.624, 0.63, 21.644], [3.926, 5.514, 19.836], [2.219, 9.348, 25.747], [0.498, 9.268, 22.06], [3.363, 7.597, 25.324], [7.14, 0.597, 23.921], [4.611, 4.104, 23.737], [1.891, 0.597, 23.934], [2.054, 5.947, 18.495], [0.778, 2.346, 24.216], [5.819, 0.54, 20.277], [6.876, 5.856, 20.013], [5.682, 5.854, 22.057], [9.91, 9.343, 25.687], [8.614, 7.593, 25.314], [9.675, 4.15, 21.557], [7.467, 2.344, 25.736], [4.359, 0.581, 21.646], [4.396, 7.573, 21.66], [0.777, 9.346, 24.216], [9.847, 6.991, 18.414], [7.141, 4.097, 23.922], [3.081, 5.958, 22.016], [5.952, 4.034, 20.261], [9.286, 1.999, 13.447], [7.137, 7.595, 23.929], [3.363, 4.097, 25.323], [9.91, 5.844, 25.684], [8.614, 4.094, 25.312], [0.496, 5.901, 22.034], [8.46, 2.354, 21.885], [4.66, 5.848, 25.699], [2.961, 2.708, 18.48], [2.218, 5.848, 25.743], [4.3, 4.204, 21.598], [0.403, 2.889, 18.758], [8.4, 5.791, 21.535], [4.662, 9.349, 25.693], [6.024, 5.844, 24.22], [3.212, 0.158, 15.119], [10.417, 5.364, 17.222], [2.902, 7.662, 20.217], [0.57, 9.892, 16.736], [1.921, 5.958, 20.357], [3.968, 1.932, 15.449], [8.283, 0.541, 19.977], [10.268, 0.65, 15.575], [3.034, 0.479, 20.03], [9.112, 3.05, 16.671], [4.017, 5.854, 17.891], [7.753, 0.597, 16.069], [2.229, 0.867, 16.658], [4.561, 9.736, 15.519], [10.48, 5.198, 19.77], [1.37, 3.324, 16.053], [6.993, 1.98, 18.309], [8.652, 1.996, 15.214], [2.872, 2.824, 16.689], [7.889, 0.472, 17.965], [9.692, 0.297, 17.89], [3.785, 4.504, 16.62], [8.33, 5.625, 18.44], [3.312, 2.344, 21.678], [9.676, 4.053, 18.22], [8.471, 7.772, 19.793], [10.056, 8.36, 16.847], [3.266, 0.568, 13.272], [0.498, 7.6, 20.046], [3.875, 7.388, 17.171], [6.989, 9.493, 18.269], [1.096, 2.731, 12.781]]}, "structure_after_r2SCAN": {"cell_angstrom": [10.5, 10.5, 31.0], "elements": "Si Si O O Si O Si O Si Si O O O O O O Si O O Si O O Si O O O O O Si O O O O Si O O Si Si O O Si O Si Si O O Si Si O O O O O O Si O O O O O O O Si O O Si O Si Si O O Si O O O Hf Hf O Hf Hf O Hf Hf O O O O O O Hf O O O O O O O O O Hf Hf O O O Hf Hf O O O Hf O O O O Hf O Hf O O Hf Hf O Hf Hf Hf Hf O O O O O Hf O Hf O O O O O Hf O O O Hf W O O W W O O O O O W O O O O O O W W W O O O O W O O O O O O O", "tags": "10101111000111100010000110110000000110011110001110101001110001100001000111221222111212212211122122212112111212222121112212112121112222112121112211111111111111111111111111111111", "positions_angstrom": [[1.037, 4.155, 11.967], [3.743, 7.962, 6.292], [9.825, 7.867, 12.807], [6.683, 7.696, 8.187], [9.395, 6.467, 12.068], [1.26, 7.832, 9.617], [6.438, 9.613, 12.091], [2.716, 5.625, 9.343], [7.82, 4.75, 7.345], [2.595, 2.684, 7.621], [5.491, 1.182, 6.458], [-0.063, 10.518, 12.937], [5.138, 5.553, 12.637], [7.126, 3.718, 14.067], [6.116, 9.811, 10.492], [7.615, 5.301, 8.863], [2.109, 6.927, 8.601], [10.08, 1.79, 8.458], [6.178, 6.748, 10.58], [6.416, 6.373, 9.071], [4.412, 10.348, 8.42], [3.906, 3.559, 7.941], [4.159, 0.345, 6.884], [8.008, 9.776, 12.39], [6.002, 8.142, 12.664], [9.396, 4.462, 7.182], [4.668, 2.905, 12.678], [4.304, 1.121, 10.762], [6.806, 7.455, 6.575], [1.114, 6.364, 7.469], [6.284, 1.548, 8.955], [2.072, 2.208, 9.058], [2.573, 7.153, 5.44], [4.028, 4.717, 9.061], [5.128, 5.672, 8.409], [0.616, 3.789, 10.414], [10.143, 8.03, 9.686], [6.64, 1.864, 7.389], [7.368, 5.939, 6.32], [2.595, 4.604, 12.204], [-0.181, 1.582, 12.481], [10.456, 5.288, 12.45], [9.556, 9.359, 12.211], [9.496, 8.738, 6.647], [3.752, 9.564, 5.992], [1.523, 3.654, 6.948], [4.478, 1.332, 12.362], [0.555, 2.313, 9.667], [4.526, 4.154, 10.472], [0.493, 5.216, 5.252], [7.843, 6.147, 12.491], [6.892, 3.44, 7.112], [7.815, 10.255, 21.435], [9.544, 8.254, 8.208], [1.056, 6.641, 5.877], [9.479, 6.757, 10.459], [9.864, 9.31, 10.618], [10.512, 1.403, 10.878], [3.296, 7.754, 7.856], [2.926, 1.389, 6.731], [8.011, 1.134, 6.992], [5.685, 0.351, 12.843], [4.212, 4.333, 12.051], [10.473, 7.84, 5.695], [5.292, 7.533, 5.959], [9.605, 1.288, 6.964], [10.063, 10.273, 6.582], [5.294, 0.445, 9.653], [0.107, 3.94, 6.244], [7.954, 8.522, 6.105], [10.096, 2.412, 5.855], [6.3, 6.607, 12.173], [5.097, 3.287, 21.712], [1.489, 10.161, 15.239], [1.233, 5.043, 23.538], [7.952, 1.542, 24.92], [6.346, 3.224, 20.057], [3.951, 8.548, 23.345], [2.706, 1.544, 24.93], [5.366, 3.293, 23.819], [5.186, 8.578, 19.777], [1.172, 10.33, 20.097], [1.217, 3.065, 19.817], [9.203, 5.046, 23.334], [-0.167, 3.367, 21.549], [9.202, 1.545, 23.338], [4.002, 3.297, 25.296], [5.12, 10.238, 21.707], [3.951, 1.548, 23.342], [0.119, 6.794, 23.82], [-0.121, 1.485, 19.857], [5.103, 6.751, 17.794], [8.028, 4.42, 19.381], [9.2, 8.545, 23.335], [1.232, 8.546, 23.54], [2.608, 10.304, 21.574], [9.25, 3.296, 25.294], [6.81, 10.295, 25.344], [6.809, 6.79, 25.349], [6.335, 10.242, 20.043], [5.366, 10.294, 23.822], [1.419, 5.09, 20.289], [0.892, 10.36, 17.968], [1.559, 3.294, 25.355], [8.925, 8.499, 21.239], [8.975, 1.566, 21.251], [3.266, 6.407, 19.449], [1.56, 10.295, 25.354], [-0.172, 10.209, 21.685], [2.704, 8.544, 24.932], [6.481, 1.544, 23.528], [3.952, 5.051, 23.344], [1.231, 1.544, 23.542], [1.382, 6.869, 18.123], [0.119, 3.294, 23.823], [5.194, 1.482, 19.863], [6.228, 6.825, 19.599], [5.045, 6.803, 21.65], [9.251, 10.29, 25.294], [7.955, 8.54, 24.921], [9.027, 5.068, 21.164], [6.808, 3.292, 25.343], [3.735, 1.531, 21.249], [3.746, 8.512, 21.28], [0.118, 10.293, 23.823], [9.212, 7.798, 18.062], [6.482, 5.044, 23.529], [2.44, 6.875, 21.638], [5.356, 4.977, 19.851], [8.889, 2.183, 13.016], [6.478, 8.542, 23.536], [2.704, 5.044, 24.931], [9.25, 6.791, 25.291], [7.954, 5.041, 24.919], [-0.15, 6.849, 21.642], [7.795, 3.271, 21.502], [4.001, 6.795, 25.306], [2.368, 3.686, 18.13], [1.558, 6.795, 25.351], [3.693, 5.147, 21.2], [-0.188, 3.813, 18.355], [7.757, 6.697, 21.142], [4.003, 10.296, 25.3], [5.364, 6.792, 23.827], [2.871, 0.956, 15.099], [9.743, 6.201, 16.803], [2.244, 8.58, 19.863], [0.079, 10.668, 16.424], [1.253, 6.879, 19.998], [3.399, 2.823, 15.117], [7.67, 1.463, 19.544], [9.894, 1.461, 15.235], [2.4, 1.407, 19.666], [8.556, 3.77, 16.293], [3.338, 6.765, 17.502], [7.195, 1.463, 15.599], [1.705, 1.774, 16.437], [4.212, 10.767, 15.85], [9.816, 6.144, 19.364], [0.756, 4.166, 15.659], [6.421, 2.895, 17.863], [8.278, 2.671, 14.76], [2.257, 3.722, 16.334], [7.314, 1.372, 17.561], [9.101, 1.072, 17.482], [3.141, 5.419, 16.212], [7.674, 6.443, 18.043], [2.683, 3.302, 21.269], [9.017, 4.873, 17.768], [7.787, 8.628, 19.393], [9.581, 9.15, 16.463], [3.173, 0.866, 13.244], [-0.17, 8.527, 19.677], [3.167, 8.285, 16.769], [6.376, 10.42, 17.842], [0.88, 2.771, 12.861]]}, "run_times": ["melt and quench of 2 cells with the learned potential PET-MAD, 64 runs (176 atoms): 2,266 to 5,828 s each on 4 vCPUs (AMD EPYC, Intel Xeon).", "r²SCAN relaxation, 126 runs (176 atoms): 113 to 816 s each on 16 vCPUs (AMD EPYC, Intel Xeon).", "HSE06 single point, 4 runs (176 atoms): 574 to 992 s each on 16 vCPUs (AMD EPYC, Intel Xeon).", "r²SCAN relaxation (176 atoms): 554 s on 16 vCPUs (AMD EPYC)."]}